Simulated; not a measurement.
{"formula": "K6U5O15(AsO4)2", "space_group": "P2_1/c", "property": "orbital make-up of the electronic states", "method": {"name": "r²SCAN, with Löwdin's projections of the states", "program": "our DFT code", "known_error": "In our tests on 61 crystals, our DFT code and VASP agreed within 0.05 eV on a centre and 1 point on a share nine times in ten, but another choice of orbitals often changes a share by 10 to 60% of itself, and typically moves a centre by 0.1 eV, or by 0.3 for an early metal's d and 0.7 for a metal's p."}, "notes": ["Our DFT code projects the states on free atoms' orbitals, made orthogonal by Löwdin's method, and our own script averages over energy, so counts and shares are approximate.", "A shell's centre is the mean energy of the middle 80% of its filled states, over all its element's atoms, and its marks are the means around their 10% and 90% points. Its count includes its share of the bonds, so a formally empty shell has one too.", "What a shell has below the lowest energy that is counted, as in the 2s bands of N, O and F, is left out, so its count can be short.", "Energies are from the valence-band top, and states are counted down to −12 eV, or −17 for K 3p and As 4s. A shell may have gaps between its marks, so its centre is a mean and needn't be a level. Weight in a distant band can pull a mark far out, and the centre too.", "In reality the 5f states of U are much changed by spin–orbit coupling and by correlation, which are left out, so their figures are only a rough guide.", "The shares of the highest filled and the lowest empty state are means over any states that are degenerate with them. Those within 0.3 eV can differ, since a flatter band nearby can outweigh that state.", "The rest of the states lies in shells that aren't named, such as most elements' outer s, or in no orbital, as between the atoms. Most metals' empty p shells aren't projected on, so their neighbours' counts and shares take in part of that weight.", "The d shell of U is wide enough to take in part of the neighbours' states, so its weight in the filled states can be too high.", "The remaining notes are on the crystal's structure and ground state.", "Where empty 5f levels set the gap, that in r²SCAN can be far narrower than a hybrid functional's, and we haven't tested it against measurement.", "With spin–orbit coupling a gap in r²SCAN is usually too narrow, so it needn't be nearer the real one than the gap without."], "caution": "The crystal's structure or ground state is in some doubt; see the notes after the results.", "structure": {"cell": {"a": 6.891, "b": 24.806, "c": 7.148, "beta": 98.89}, "sites": [["K", "4e", 0.2424, 0.2121, 0.697], ["K", "4e", 0.37, 0.1152, 0.2312], ["K", "4e", 0.4552, 0.0405, 0.7345], ["U", "2a", 0, 0, 0], ["U", "4e", 0.0935, 0.5814, 0.016], ["U", "4e", 0.1544, 0.644, 0.5304], ["As", "4e", 0.2865, 0.705, 0.0469], ["O", "2c", 0, 0, 0.5], ["O", "4e", 0.0634, 0.5721, 0.3278], ["O", "4e", 0.1021, 0.5685, 0.7007], ["O", "4e", 0.1061, 0.16, 0.9916], ["O", "4e", 0.161, 0.1074, 0.5337], ["O", "4e", 0.1577, 0.7377, 0.5295], ["O", "4e", 0.1934, 0.6652, 0.8571], ["O", "4e", 0.209, 0.6634, 0.2127], ["O", "4e", 0.2593, 0.022, 0.025], ["O", "4e", 0.3531, 0.5586, 0.0638], ["O", "4e", 0.4186, 0.6313, 0.5674], ["O", "4e", 0.472, 0.2121, 0.4213]], "relaxed_in": "r²SCAN", "starting_structure": "a measured one from the Crystallography Open Database"}, "values": {"filled_shells": {"K 3p": {"electrons_per_atom": 6.0, "centre_eV": -11.6, "lower_mark_eV": -12.0, "upper_mark_eV": -11.2}, "U 6d": {"electrons_per_atom": 1.7, "centre_eV": -3.41, "lower_mark_eV": -4.8, "upper_mark_eV": -2.3}, "U 5f": {"electrons_per_atom": 2.5, "centre_eV": -2.0, "lower_mark_eV": -3.2, "upper_mark_eV": -0.7}, "As 4s": {"electrons_per_atom": 0.5, "centre_eV": -8.45, "lower_mark_eV": -8.7, "upper_mark_eV": -7.4}, "As 4p": {"electrons_per_atom": 1.2, "centre_eV": -4.91, "lower_mark_eV": -5.5, "upper_mark_eV": -2.6}, "O 2p": {"electrons_per_atom": 4.6, "centre_eV": -2.41, "lower_mark_eV": -4.5, "upper_mark_eV": -0.9}}, "shares_within_0.3_eV_of_the_valence_band_top_percent": {"O 2p": 73, "U 5f": 17, "the rest": 9}, "shares_within_0.3_eV_of_the_conduction_band_bottom_percent": {"U 5f": 96, "O 2p": 3, "the rest": 1}, "shares_of_the_highest_filled_state_percent": {"O 2p": 72, "U 5f": 19, "the rest": 9}, "shares_of_the_lowest_empty_state_percent": {"U 5f": 99, "O 2p": 1}}, "ground_state": {"method": "r²SCAN", "program": "our DFT code", "energy_above_hull_meV_per_atom": 0, "magnetic_order": "none"}, "notes_on_the_results": {"notes": ["The highest energy at which K 3p holds most of the states is −11.06 eV, and the next band begins 2.35 eV above that.", "The remaining notes are on the crystal's structure and ground state.", "The ground state's band edges weren't searched for again with spin–orbit coupling, so its gap with that may be too wide."]}, "run_times": {"this_property": ["Our DFT code, r²SCAN single point with density of states (72 atoms, 48 k-points, 192-point k-mesh for the density of states): 9.8 min on 16 vCPUs (AMD EPYC)."]}}